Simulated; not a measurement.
{"formula": "CsAgCl4", "space_group": "C2/c", "property": "relaxed structure and formation energy", "method": {"name": "r²SCAN+rVV10", "program": "dft", "known_error": "On compounds with a large volume per atom in our tests, it missed measured formation enthalpies by 0.06 eV per atom and volumes by 1.7% on average. Its competing phases and elements may have used any of our builds. Put on one zero, their energies agreed within 0.13 meV per atom in nine of ten, but about one magnetic run in fifty ended in another state."}, "notes": ["A learned potential took the relaxation's first steps, and DFT finished it. No distortion of lower symmetry was looked for, except any that an order of spins or orbitals brings, so the crystal may be unstable against one.", "The hull is built from a list of measured and predicted phases of these elements, in the same method. Most of those were relaxed by a learned potential and then loosely by DFT, which in a few left the potential's cell as it was.", "In our tests the cohesive energies of 22 transition metals missed by 0.4 eV per atom on average, and a compound carries its elements' errors in proportion.", "A label such as Cl1 counts that element's sites, in the structure's order.", "The formation energy is relative to bcc Cs, fcc Ag and Cl₂ molecules.", "The gap of a halide in r²SCAN+rVV10 is typically 25 to 35% too narrow, by our tests."], "caution": "Some of these results are doubtful; see the notes after them.", "structure": {"cell": {"a": 14.212, "b": 6.265, "c": 8.147, "beta": 104.8}, "sites": [["Cs", "4e", 0, 0.1506, 0.25], ["Ag", "4c", 0.25, 0.25, 0], ["Cl", "8f", 0.0893, 0.358, 0.9219], ["Cl", "8f", 0.2044, 0.0525, 0.6265]], "relaxed_in": "r²SCAN+rVV10", "before_relaxation": {"source": "a calculated one, made by putting other elements into a structure from the Materials Project or the Crystallography Open Database and relaxing it with the learned potential PET-OMat", "space_group": "C2/c", "cell": {"a": 13.327, "b": 6.382, "c": 10.176, "beta": 104.65}, "sites": [["Cs", "4e", 0, 0.2216, 0.25], ["Ag", "4c", 0.25, 0.25, 0], ["Cl", "8f", 0.0711, 0.2781, 0.9291], ["Cl", "8f", 0.232, 0.0189, 0.6467]]}}, "values": {"formation_energy_eV_per_atom": -1.156, "energy_above_hull_meV_per_atom": 55, "cohesive_energy_eV_per_atom": 2.69, "band_gap_eV": 1.22, "gap_is_direct": false, "least_direct_gap_eV": 1.28, "density_g_per_cm3": 3.62, "volume_Å3_per_atom": 29.22, "magnetic_order": "none", "dimensions_of_bonding": 3, "is_polar": false, "nearest_neighbours_Å": {"Ag–Cl": 2.31, "Cs–Cl": 3.49}, "neighbours": {"Cs": "10 Cl at 3.49 to 3.70 Å", "Ag": "6 Cl (2 at 2.31, 2 at 2.33 and 2 at 3.19 Å) [AgCl₄ square]", "Cl1": "1 Ag at 2.31 Å and 3 Cs (2 at 3.49 and 1 at 3.58 Å)", "Cl2": "2 Ag at 2.33 and 3.19 Å (137° apart) and 2 Cs at 3.54 and 3.70 Å"}, "lowest_mixture_of_other_formulas": [{"formula": "CsAgCl3", "space_group": "I4/mmm", "share_of_atoms": 0.833, "formation_energy_eV_per_atom": -1.413, "structure_is_from": "the Materials Project"}, {"formula": "Cl2", "space_group": "Cmce", "share_of_atoms": 0.167, "formation_energy_eV_per_atom": -0.207, "structure_is_from": "the Materials Project"}], "energy_above_that_mixture_meV_per_atom": 55}, "notes_on_the_results": {"notes": ["The crystal's relaxation moved far from the starting structure.", "Through its 6 Cl, Ag shares corners with 4 Ag (Ag–Cl–Ag 137°). That count leaves out Cs.", "No lower state came from starting with parallel or opposed spins.", "The band gap is indirect, from the zone-boundary point k = (0.5, 0.5, −0.5) to a point near k = (0, 0.47, 0). The least direct gap lies at a point near k = (0.04, 0.54, −0.04). Here k is in the reciprocal axes of the conventional cell."]}, "run_times": {"relaxation_and_ground_state": ["The learned potential PET-MAD, first guess at the structure, which DFT may not use (12 atoms): 8 s on 4 vCPUs (AMD EPYC).", "r²SCAN+rVV10 single point, 3 runs (12 atoms, 30 k-points): from 11 s (light settings) to 19 s (spin-polarised, light settings) on 4 vCPUs, summing to 42 s.", "r²SCAN+rVV10 single point (12 atoms, 120 k-points): 7 s on 16 vCPUs (Intel Xeon).", "r²SCAN+rVV10 relaxation, 2 runs (12 atoms, 30 k-points): 6 s (2 steps) and 20 s (10 steps) on 4 vCPUs.", "r²SCAN+rVV10 single point with band energies, 3 runs (12 atoms, 30 k-points): from 10 s (bands at 15 k-points) to 17 s (bands at 79 k-points) on 4 vCPUs, summing to 39 s.", "Together these used 9.5 vCPU-minutes."]}}